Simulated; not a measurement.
{"material": "amorphous SiO₂/largely crystalline HfO₂ with an oxide layer of 75% Tc and 25% Nb", "family": "dipole layers between amorphous silica and largely crystalline hafnia", "design": {"dopant": "Nb", "codopant": "Tc", "share": 75}, "added_cations_1e14_per_cm2": {"Nb": 1.81, "Tc": 5.44}, "method": "Learned potentials made this structure. NEP89 quenched the two films, and PET-MAD relaxed them, and then, with every mass set to 25 u, melted the middle of the stack at 5000 K, held it at 3200 K for 4.5 ps, cooled it to 1400 K in 9 ps and then to 100 K, and relaxed it. r²SCAN at 500 eV (PAW, Γ point, dipole correction) then relaxed it for up to 12 steps, towards 0.12 eV/Å. Atoms tagged 0 stayed where the potentials put them, and those tagged 2 moved as one body. The undoped stacks' and crystalline oxides' values were calculated beforehand in the DFT code, with the same PAW files. A threshold shift is the vacuum step of a blank, which is the same stack with a layer of HfO₂, less this stack's. In trials with Tc alone, no chain of bonds joined the silica to the hafnia in 8 of 11 cells. The shift of such a cell is that of two separate faces with the oxide between them, and not of a bonded gate stack.", "check_against_measurements": "This method missed its check: for six elements, differences between mean shifts were 0.32 V off, where 0.25 was allowed and predicting no change gives 0.44. That supports a large change's direction, and not its size. The other quantities are unchecked. No measured shift was compared for Nb. No measured shift was compared for Tc.", "limits": "There is no silicon channel, gate metal or fixed charge, and the layer was put at the interface by hand. The potentials have no explicit long-range electrostatics. PET-MAD's energies favour large dipoles more than r²SCAN's do, so it probably exaggerates differences between layers. The slab's free faces can set its gap. The melt's height is fixed by an assumed volume for each oxide, which the added thickness mostly repeats.", "note": "This is one small glass. Its step scatters from glass to glass by 0.6 to 1.2 V, depending on the layer, so only the mean of many is a prediction. A state's shares are as the DFT code divides it among the atoms, and another division would give other shares.", "zero_of_the_shifts": "The blank only adds HfO₂ to HfO₂, which should shift nothing, yet its vacuum step lies 0.26 ± 0.05 V from that of the stack with no layer, for an unknown cause. So the zero of these shifts is unsure by about that much, and those from the blank were mostly more negative than the measured ones.", "r2SCAN": {"vacuum_step_hafnia_less_silica_eV": -0.555, "slab_gap_eV": 1.705, "highest_filled_state_shares": {"O": 0.95, "Si": 0.0, "Hf": 0.04, "Nb": 0.0, "Tc": 0.0}, "lowest_empty_state_shares": {"O": 0.5, "Si": 0.01, "Hf": 0.0, "Nb": 0.02, "Tc": 0.48}, "threshold_shift_V": -0.591, "largest_force_left_eV_per_angstrom": 0.306, "dopants": {"Nb": {"effective_coordination_number": 5.84, "oxygen_bond_angstrom": 1.999, "share_of_its_oxygens_on_Si": 0.0, "share_of_its_oxygens_on_Hf": 0.77}, "Tc": {"effective_coordination_number": 3.85, "oxygen_bond_angstrom": 1.709, "share_of_its_oxygens_on_Si": 0.08, "share_of_its_oxygens_on_Hf": 0.21}}, "Si_O_Si_bridges": 47, "oxygens_on_one_Si": 2, "O_O_bonds": 0}, "structure_from_the_learned_potentials": {"cell_angstrom": [10.5, 10.5, 32.0], "elements": "O O O O O O O O O Si O O Si Si O Si Si Si O O O O O O O Si O O O O O Si O O O O O O O O O O Si Si Si O Si O O O Si O O O Si Si O O Si Si Si O Si O Si Si O O Si O Si Si O Hf O O Hf Hf Hf O O Hf Hf O O O O Hf O O O O Hf Hf Hf Hf Hf O O O O Hf Hf O O O Hf O Hf O O O Hf Hf O O Hf O O Hf O Hf O O O Hf Hf O O O O O O Hf O O O O O O O O O O Nb O O O O O Nb O O O Tc Tc O Tc O Tc O O O O O Tc O Tc O O O O O O O O O O", "tags": "0110111011010100010100100010011100100001110011011111110100010000010011112111221212211112112211111122211222221222112122222212122111112212221211111111111111111111111111111111111111", "positions_angstrom": [[2.528, 2.356, 7.916], [3.4, 0.036, 11.962], [9.354, 0.254, 10.705], [9.384, 2.866, 5.643], [0.109, 0.065, 15.37], [0.544, 3.866, 12.299], [9.623, 9.485, 12.919], [5.701, 1.542, 8.301], [4.252, 1.989, 10.406], [1.707, 7.833, 10.067], [9.777, 0.232, 5.912], [0.812, 6.596, 10.582], [1.121, 2.605, 8.69], [9.513, 0.49, 12.3], [4.651, 5.591, 5.373], [5.046, 5.304, 8.527], [5.757, 1.38, 6.688], [9.852, 9.473, 9.874], [10.267, 6.33, 7.728], [8.245, 1.405, 12.788], [6.161, 8.542, 8.03], [0.676, 4.146, 8.533], [4.939, 8.486, 12.569], [8.3, 8.687, 6.361], [2.06, 7.514, 8.513], [2.782, 2.344, 6.297], [2.75, 2.461, 12.467], [6.246, 7.569, 5.587], [6.214, 5.723, 7.495], [2.792, 7.964, 11.235], [0.944, 9.273, 10.067], [9.726, 6.65, 10.838], [2.756, 3.814, 5.609], [6.211, 10.37, 6.214], [6.869, 2.08, 10.597], [10.495, 1.789, 7.848], [9.468, 9.701, 8.367], [2.093, 6.323, 6.204], [4.251, 1.66, 6.075], [4.607, 9.232, 10.001], [1.212, 2.25, 10.262], [9.164, 8.075, 10.31], [6.706, 8.83, 6.533], [8.045, 3.649, 6.229], [3.9, 9.091, 11.478], [5.418, 1.709, 12.711], [3.29, 5.213, 6.192], [8.984, 2.756, 17.671], [0.389, 1.27, 12.58], [4.787, 6.645, 9.381], [3.981, 1.551, 11.939], [5.548, 4.03, 9.378], [6.76, 10.157, 11.753], [0.825, 5.752, 14.511], [1.117, 7.121, 7.242], [6.82, 1.253, 11.995], [1.428, 1.684, 5.648], [7.371, 4.934, 5.401], [9.78, 4.975, 8.494], [1.24, 2.453, 11.87], [6.162, 5.963, 5.89], [6.855, 2.518, 6.252], [9.676, 9.382, 6.796], [8.59, 4.231, 7.669], [10.389, 1.69, 6.216], [5.594, 8.056, 9.458], [3.717, 4.89, 7.722], [0.492, 8.458, 6.551], [6.477, 8.607, 12.101], [9.158, 5.398, 9.964], [5.6, 2.433, 9.634], [9.048, 8.024, 13.36], [3.509, 9.0, 26.627], [1.761, 6.872, 22.498], [10.467, 0.183, 22.901], [5.409, 1.142, 17.506], [1.76, 2.6, 26.197], [1.761, 7.849, 26.195], [9.551, 1.233, 19.101], [7.012, 6.56, 26.564], [10.223, 4.872, 19.041], [3.51, 5.185, 25.096], [5.261, 7.848, 26.195], [6.61, 9.02, 16.328], [2.64, 0.474, 16.882], [8.742, 8.258, 21.008], [8.736, 5.299, 21.181], [0.014, 10.435, 25.096], [0.011, 9.811, 19.198], [1.745, 8.313, 21.005], [0.008, 3.75, 26.62], [5.259, 9.315, 24.807], [1.764, 1.606, 22.48], [5.306, 1.631, 22.466], [5.219, 6.884, 22.521], [0.004, 9.348, 21.298], [6.843, 4.37, 21.201], [6.992, 7.961, 22.781], [0.011, 6.561, 26.563], [3.512, 1.31, 26.569], [1.761, 4.064, 24.805], [6.95, 9.388, 21.306], [3.544, 9.449, 21.279], [8.763, 9.319, 24.803], [1.763, 1.338, 24.615], [8.764, 6.59, 24.609], [8.76, 2.598, 26.19], [0.011, 9.002, 26.621], [8.824, 1.592, 22.436], [7.008, 3.749, 26.616], [5.257, 1.336, 24.609], [7.012, 1.309, 26.56], [8.747, 6.833, 22.514], [0.097, 4.254, 21.263], [5.26, 6.587, 24.612], [8.717, 0.293, 20.824], [5.259, 2.599, 26.19], [8.76, 4.067, 24.802], [8.766, 1.339, 24.607], [0.01, 5.184, 25.095], [1.763, 6.586, 24.612], [7.011, 10.432, 25.094], [10.497, 7.925, 22.785], [3.511, 3.752, 26.623], [1.799, 5.489, 21.028], [7.01, 5.184, 25.095], [3.511, 10.434, 25.101], [5.16, 3.095, 20.976], [1.843, 3.065, 20.994], [3.362, 7.1, 18.798], [3.47, 0.226, 22.92], [5.225, 8.286, 21.036], [1.763, 9.313, 24.803], [8.762, 7.851, 26.192], [7.098, 0.226, 22.933], [3.51, 6.559, 26.567], [0.011, 1.31, 26.567], [5.258, 4.065, 24.801], [6.917, 5.447, 22.947], [7.011, 9.0, 26.62], [3.518, 2.748, 22.725], [1.196, 8.772, 17.068], [0.055, 5.433, 22.953], [5.304, 0.264, 21.075], [1.767, 10.398, 18.562], [3.485, 7.962, 22.798], [3.933, 2.838, 15.909], [6.647, 7.812, 10.687], [3.349, 9.888, 19.256], [1.864, 8.775, 14.378], [3.476, 4.168, 21.291], [7.442, 8.07, 13.279], [0.51, 3.109, 15.103], [8.467, 0.284, 17.592], [4.206, 1.226, 16.318], [3.569, 5.602, 18.043], [1.672, 0.325, 20.932], [0.598, 8.972, 15.449], [4.715, 0.37, 14.96], [8.814, 4.418, 18.157], [5.072, 5.587, 17.27], [9.262, 2.72, 20.493], [7.341, 4.554, 19.084], [8.744, 7.982, 17.665], [9.497, 6.746, 12.453], [7.616, 9.226, 17.651], [6.753, 9.226, 19.148], [0.053, 4.331, 14.049], [7.152, 2.752, 22.428], [9.665, 7.914, 14.891], [0.943, 1.596, 18.611], [2.332, 5.408, 16.91], [0.001, 2.756, 22.716], [8.698, 5.353, 16.786], [3.495, 4.282, 19.277], [3.513, 5.387, 22.902], [8.885, 4.511, 14.135], [5.193, 5.544, 20.997]]}, "structure_after_r2SCAN": {"cell_angstrom": [10.5, 10.5, 32.0], "elements": "O O O O O O O O O Si O O Si Si O Si Si Si O O O O O O O Si O O O O O Si O O O O O O O O O O Si Si Si O Si O O O Si O O O Si Si O O Si Si Si O Si O Si Si O O Si O Si Si O Hf O O Hf Hf Hf O O Hf Hf O O O O Hf O O O O Hf Hf Hf Hf Hf O O O O Hf Hf O O O Hf O Hf O O O Hf Hf O O Hf O O Hf O Hf O O O Hf Hf O O O O O O Hf O O O O O O O O O O Nb O O O O O Nb O O O Tc Tc O Tc O Tc O O O O O Tc O Tc O O O O O O O O O O", "tags": "0110111011010100010100100010011100100001110011011111110100010000010011112111221212211112112211111122211222221222112122222212122111112212221211111111111111111111111111111111111111", "positions_angstrom": [[2.528, 2.356, 7.916], [3.345, 0.012, 11.926], [9.325, 0.199, 10.736], [9.384, 2.866, 5.643], [-0.41, -0.093, 15.707], [0.508, 3.833, 12.34], [9.602, 9.436, 12.982], [5.701, 1.542, 8.301], [4.244, 1.99, 10.424], [1.69, 7.808, 10.067], [9.777, 0.232, 5.912], [0.796, 6.568, 10.568], [1.121, 2.605, 8.69], [9.485, 0.435, 12.332], [4.651, 5.591, 5.373], [5.046, 5.304, 8.527], [5.757, 1.38, 6.688], [9.833, 9.445, 9.878], [10.267, 6.33, 7.728], [8.207, 1.341, 12.815], [6.161, 8.542, 8.03], [0.676, 4.146, 8.533], [4.913, 8.481, 12.546], [8.3, 8.687, 6.361], [2.06, 7.514, 8.513], [2.782, 2.344, 6.297], [2.716, 2.431, 12.466], [6.246, 7.569, 5.587], [6.214, 5.723, 7.495], [2.773, 7.933, 11.234], [0.923, 9.243, 10.077], [9.712, 6.618, 10.833], [2.756, 3.814, 5.609], [6.211, 10.37, 6.214], [6.837, 2.069, 10.633], [10.495, 1.789, 7.848], [9.468, 9.701, 8.367], [2.093, 6.323, 6.204], [4.251, 1.66, 6.075], [4.578, 9.216, 9.986], [1.18, 2.244, 10.265], [9.151, 8.042, 10.303], [6.706, 8.83, 6.533], [8.045, 3.649, 6.229], [3.868, 9.073, 11.46], [5.374, 1.608, 12.743], [3.29, 5.213, 6.192], [7.966, 1.848, 18.008], [0.359, 1.227, 12.586], [4.762, 6.643, 9.369], [3.944, 1.518, 11.944], [5.544, 4.024, 9.374], [6.744, 10.123, 11.712], [1.102, 5.741, 14.484], [1.117, 7.121, 7.242], [6.788, 1.209, 12.012], [1.428, 1.684, 5.648], [7.371, 4.934, 5.401], [9.78, 4.975, 8.494], [1.202, 2.421, 11.882], [6.162, 5.963, 5.89], [6.855, 2.518, 6.252], [9.676, 9.382, 6.796], [8.59, 4.231, 7.669], [10.389, 1.69, 6.216], [5.572, 8.049, 9.443], [3.717, 4.89, 7.722], [0.492, 8.458, 6.551], [6.447, 8.581, 12.07], [9.147, 5.37, 9.959], [5.589, 2.426, 9.644], [8.995, 7.964, 13.349], [2.611, 8.081, 26.971], [0.854, 5.974, 22.844], [9.59, -0.721, 23.228], [4.707, 0.412, 18.025], [0.862, 1.68, 26.54], [0.863, 6.929, 26.538], [8.551, 0.358, 19.446], [6.114, 5.64, 26.907], [9.274, 3.947, 19.349], [2.611, 4.265, 25.44], [4.362, 6.928, 26.539], [5.53, 8.296, 16.664], [1.892, 0.049, 17.512], [7.857, 7.34, 21.346], [7.84, 4.406, 21.521], [-0.884, 9.515, 25.44], [-0.862, 8.978, 19.543], [0.834, 7.462, 21.4], [-0.89, 2.831, 26.964], [4.361, 8.395, 25.151], [0.873, 0.715, 22.831], [4.408, 0.712, 22.814], [4.346, 5.959, 22.862], [-0.917, 8.44, 21.645], [5.972, 3.434, 21.549], [6.11, 7.053, 23.133], [-0.887, 5.641, 26.907], [2.614, 0.391, 26.913], [0.863, 3.144, 25.149], [6.069, 8.47, 21.652], [2.69, 8.507, 21.603], [7.865, 8.399, 25.147], [0.865, 0.418, 24.959], [7.866, 5.67, 24.953], [7.862, 1.678, 26.533], [-0.887, 8.082, 26.964], [7.909, 0.687, 22.791], [6.11, 2.829, 26.96], [4.359, 0.416, 24.953], [6.114, 0.389, 26.904], [7.852, 5.918, 22.864], [-0.814, 3.354, 21.594], [4.362, 5.667, 24.955], [7.805, -0.619, 21.177], [4.361, 1.679, 26.534], [7.862, 3.148, 25.146], [7.868, 0.419, 24.951], [-0.888, 4.264, 25.438], [0.865, 5.666, 24.955], [6.113, 9.513, 25.438], [9.586, 7.025, 23.142], [2.612, 2.832, 26.966], [0.873, 4.601, 21.373], [6.112, 4.264, 25.438], [2.612, 9.514, 25.444], [4.264, 2.171, 21.325], [0.955, 2.176, 21.356], [2.439, 6.248, 19.462], [2.553, -0.699, 23.243], [4.366, 7.361, 21.373], [0.865, 8.393, 25.147], [7.864, 6.931, 26.535], [6.206, -0.694, 23.281], [2.612, 5.64, 26.91], [-0.887, 0.39, 26.91], [4.36, 3.146, 25.144], [6.035, 4.527, 23.29], [6.113, 8.081, 26.964], [2.626, 1.834, 23.079], [0.459, 8.384, 17.38], [-0.852, 4.521, 23.294], [4.426, -0.654, 21.426], [0.88, 9.728, 19.102], [2.608, 7.027, 23.12], [3.266, 2.488, 16.929], [6.627, 7.79, 10.659], [2.467, 9.007, 19.609], [1.652, 8.847, 14.886], [2.594, 3.261, 21.638], [7.395, 8.027, 13.243], [0.729, 3.089, 15.095], [7.604, -0.66, 17.858], [3.443, 0.81, 16.968], [2.727, 4.872, 18.527], [0.789, -0.504, 21.208], [0.215, 8.862, 15.737], [3.801, 0.27, 15.407], [7.853, 3.52, 18.471], [4.258, 5.032, 17.829], [8.245, 1.836, 20.859], [6.403, 3.701, 19.423], [7.696, 7.046, 17.753], [9.48, 6.699, 12.445], [6.649, 8.348, 17.912], [5.908, 8.324, 19.478], [0.222, 4.355, 14.127], [6.238, 1.836, 22.81], [9.495, 7.75, 14.901], [-0.109, 0.876, 19.054], [1.541, 4.807, 17.326], [-0.905, 1.847, 23.035], [7.744, 4.416, 17.078], [2.611, 3.423, 19.63], [2.618, 4.46, 23.238], [9.09, 4.624, 14.403], [4.326, 4.618, 21.348]]}, "run_times": ["melt and quench of 2 cells with the learned potential PET-MAD, 64 runs (178 atoms): 2,289 to 5,426 s each on 4 vCPUs (AMD EPYC, Intel Xeon).", "r²SCAN relaxation, 127 runs (178 atoms): 216 to 880 s each on 16 vCPUs (AMD EPYC, Intel Xeon).", "HSE06 single point, 4 runs (178 atoms): 954 to 1,669 s each on 16 vCPUs (AMD EPYC, Intel Xeon)."]}